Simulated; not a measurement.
{"formula": "KNa2Mg2H7", "space_group": "I4/mmm", "property": "refractive index and optical absorption", "method": {"name": "r²SCAN+rVV10 by independent particles, moved to HSE06's gap, without excitons, local fields, phonons or spin–orbit coupling", "program": "dft", "known_error": "In our tests on 54 crystals with direct gaps over 1.2 eV, it missed the refractive index measured below the gap by 3% on average, while Abbe numbers were about a quarter too high, and absorption near the edge was often only half the measured."}, "notes": ["Local fields would lower the index and the absorption most for light polarised perpendicular to its layers. In our tests on four layered semiconductors, that index less the one within the layers was 0.2 to 0.6 too high, so a large birefringence may be half the real one, and a small one many times too small or of the wrong sign.", "Coordinates of k are in the reciprocal axes of the conventional cell.", "The remaining notes are on the crystal's structure and ground state.", "The gap in r²SCAN+rVV10 is typically 20 to 30% too narrow, by our tests."], "values": {"refractive_index_at_long_wavelengths": 1.75, "electronic_permittivity": 3.05, "refractive_index_at_589_nm": 1.79, "refractive_index_at_589_nm_by_polarisation": {"across c": 1.8, "along c": 1.79}, "birefringence_at_long_wavelengths": 0.009, "birefringence_at_589_nm": 0.01, "abbe_number": 23, "onset_of_direct_absorption_at_1_per_μm_eV": 4.93, "onset_above_band_gap_eV": 0.55, "onset_of_direct_absorption_at_10_per_μm_eV": 5.71, "direct_absorption_at_589_nm_per_μm": 0, "efficiency_of_an_ideal_solar_cell_0.5_μm_thick_by_direct_absorption_percent": 0.0}, "structure": {"cell": {"a": 3.87, "c": 19.88}, "sites": [["K", "2a", 0, 0, 0], ["Na", "4e", 0, 0, 0.1885], ["Mg", "4e", 0, 0, 0.3973], ["H", "2b", 0, 0, 0.5], ["H", "4e", 0, 0, 0.2998], ["H", "8g", 0, 0.5, 0.1018]], "relaxed_in": "r²SCAN+rVV10", "starting_structure": "a calculated one, made by putting other elements into a structure from the Materials Project or the Crystallography Open Database and relaxing it with the learned potential PET-OMat"}, "ground_state": {"method": "r²SCAN+rVV10", "program": "dft", "energy_above_hull_meV_per_atom": 14, "magnetic_order": "none"}, "notes_on_the_results": {"notes": ["Every transition is moved up by 0.51 eV, which makes the least direct gap 4.87 eV, as in HSE06. The band gap in HSE06 is 4.38 eV, and without phonons nothing is absorbed between the two.", "The transition across r²SCAN+rVV10's least direct gap, at a point near k = (0.43, 0, 0.95), is weak: its Kane energy 2|p|²/m is 0.02 eV, as a mean over polarisations (0.03 across c and 0.02 along c). The first transition at that point whose mean Kane energy is 1 eV or more lies 1.58 eV higher.", "Some polarisation reaches 1 per μm at 4.89 eV, and at 5.28 eV all of them do, a spread of 0.39 eV. By axis, it is first reached at 5.28 eV across c and 4.89 eV along c.", "Up to 12 eV, the mean ε₂, smoothed by 0.1 eV, has a peak of 7.9 at 7.0 eV.", "The onsets share the error of HSE06's gap. In our tests on crystals other than halides to which it gave 4 to 6 eV, HSE06 missed 14 measured band gaps by 0.4 eV on average, nearly always too narrow, and 28 edges of absorption by as much, either way."]}, "run_times": {"this_property": ["HSE06 single point with band energies (12 atoms, 49 k-points, bands at 7 k-points): 19 s on 16 vCPUs (Intel Xeon).", "r²SCAN+rVV10 single point with independent-particle optics (12 atoms, 100 k-points, 50-point k-mesh for the optics, 61 bands, k·p interpolation between the k-points): 25 s on 4 vCPUs (Intel Xeon).", "r²SCAN+rVV10 single point with independent-particle optics (12 atoms, 100 k-points, 1 k-point for the optics, 21 empty bands): 9 s on 4 vCPUs (Intel Xeon).", "Together these used 7.3 vCPU-minutes."]}}